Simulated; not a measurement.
{"formula": "C12H16N2", "space_group": "P2_1/c", "property": "Bader charges", "method": {"name": "r²SCAN+rVV10, with Bader's analysis of the density", "program": "our DFT code", "known_error": "In our tests on over 100 crystals, our DFT code's and VASP's mean charges of an element differed by 0.01 e in the median, and by about 0.3 e at most, in perchlorates, where our DFT code's match a calculation with all the electrons."}, "notes": ["Sites are numbered by element in the order of the structure's list, and are given only where an element's atoms differ by 0.05 e or more.", "A Bader charge is not an oxidation state: in a salt it's usually smaller, and in an alloy it also counts how the atoms share the space.", "Our own script averages the atoms' charges, and gives any maximum of the density on a bond between two like atoms of a non-metal or metalloid to those atoms.", "The remaining notes are on the crystal's structure and ground state.", "In a crystal of molecules, the gap in r²SCAN+rVV10 was typically 35 to 45% narrower than by G₀W₀ in our tests."], "values": {"mean_charges_e": {"C": 0.14, "H": 0.05, "N": -1.29}, "charges_of_unlike_sites_e": {"C1": 0.17, "C2": 0.94, "C3": -0.05, "C4": -0.04, "C5": -0.07, "C6": -0.08, "H1": 0.06, "H2": 0.07, "H3": 0.04, "H4": 0.06, "H5": 0.04, "H6": 0.03, "H7": 0.04, "H8": 0.08}, "mean_basin_volumes_Å3": {"C": 8.9, "H": 6.7, "N": 22.0}}, "structure": {"cell": {"a": 7.09, "b": 8.14, "c": 10.563, "beta": 120.91}, "sites": [["C", "4e", 0.003, 0.079, 0.045], ["C", "4e", 0.1218, 0.0346, 0.2011], ["C", "4e", 0.1202, 0.2221, 0.0205], ["C", "4e", 0.2295, 0.6338, 0.4962], ["C", "4e", 0.22, 0.1417, 0.6317], ["C", "4e", 0.3649, 0.2437, 0.1078], ["H", "4e", 0.0369, 0.2595, 0.9055], ["H", "4e", 0.2188, 0.748, 0.4391], ["H", "4e", 0.2172, 0.1542, 0.7329], ["H", "4e", 0.1994, 0.0179, 0.5891], ["H", "4e", 0.3278, 0.6557, 0.6149], ["H", "4e", 0.3114, 0.5409, 0.4671], ["H", "4e", 0.4601, 0.1543, 0.1934], ["H", "4e", 0.4427, 0.2078, 0.5505], ["N", "4e", 0.2129, 0.0039, 0.3254]], "relaxed_in": "r²SCAN+rVV10", "starting_structure": "a measured one from the Crystallography Open Database"}, "ground_state": {"method": "r²SCAN+rVV10", "program": "our DFT code", "energy_above_hull_meV_per_atom": 220, "magnetic_order": "none"}, "notes_on_the_results": {"notes": ["The remaining notes are on the crystal's structure and ground state.", "Its volume ends 11% smaller than in the measured structure from which it began. The calculation leaves out thermal and zero-point expansion."]}, "run_times": {"this_property": ["Our DFT code, r²SCAN+rVV10 single point with Bader charges (60 atoms, 72 k-points): 21 s on 16 vCPUs (AMD EPYC)."]}}